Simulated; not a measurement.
{"formula": "Ba3ZrRuO7", "space_group": "I4mm", "property": "band gap", "method": {"name": "HSE06, without phonons or spin–orbit coupling", "program": "dft", "known_error": "In our one test on a magnet of a 4d or 5d metal HSE06's gap was about 2 eV wider than the measured one, and in 44 magnetic insulators of 3d metals it missed by 0.7 eV on average."}, "notes": ["Whether the gap is direct is judged in the zone of the magnetic cell, which is twice as large as the crystal's primitive cell and folds its bands.", "The remaining notes are on the crystal's structure and ground state.", "Without a U, r²SCAN can turn an insulating oxide or halide with moments into a metal.", "r²SCAN can give a metal moments that are too large, or that the real one lacks, and can choose the wrong order."], "caution": "Some of these results are doubtful; see the notes after them.", "structure": {"cell": {"a": 4.124, "c": 21.536}, "sites": [["Ba", "2a", 0, 0, 0], ["Ba", "2a", 0, 0, 0.1763], ["Ba", "2a", 0, 0, 0.369], ["Zr", "2a", 0, 0, 0.7773], ["Ru", "2a", 0, 0, 0.5845], ["O", "2a", 0, 0, 0.4925], ["O", "2a", 0, 0, 0.6775], ["O", "2a", 0, 0, 0.8748], ["O", "4b", 0, 0.5, 0.0853], ["O", "4b", 0, 0.5, 0.2765]], "relaxed_in": "r²SCAN", "starting_structure": "a calculated one, made by putting other elements into a structure from the Materials Project or the Crystallography Open Database and relaxing it with the learned potential PET-OMat"}, "values": {"band_gap_eV": 0.78, "gap_type": "indirect", "least_direct_gap_eV": 1.45}, "ground_state": {"method": "r²SCAN", "program": "dft", "energy_above_hull_meV_per_atom": 22, "band_gap_eV": 0.0, "magnetic_order": "antiferromagnetic", "kind_of_order_is_decided_in_this_method": false}, "notes_on_the_results": {"notes": ["HSE06's state is the lower of two that were found with the d or f orbitals filled differently, by 13 meV per atom.", "HSE06 can hold up moments and open a false gap in a compound of a 4d or 5d metal that is really a metal, as many ruthenates and molybdates are.", "The structure was relaxed as a metal's, since r²SCAN leaves it no gap.", "The remaining notes are on the crystal's structure and ground state.", "The magnetic order is undecided, since the lowest states are too close to rank with confidence.", "In its magnetic order, a distortion shifts atoms by up to 0.01 Å, which is averaged out in the structure that is given.", "The ground state leaves out spin–orbit coupling, which is strong on Ru, and can change or remove the moments, and with them the order and any gap."]}, "run_times": {"this_property": ["HSE06 single point with band energies, 2 runs (24 atoms, 64 k-points, bands at 4 k-points, spin-polarised): 95 s to 3.9 min each on 32 vCPUs (AMD EPYC).", "PBEsol+U single point, 6 runs (24 atoms, 10 k-points, spin-polarised): 18 to 24 s each on 4 vCPUs (AMD EPYC), summing to 2.2 min.", "PBEsol+U search for the lowest filling of the orbitals (24 atoms, 10 k-points, spin-polarised, light settings): 8.7 min on 4 vCPUs (AMD EPYC).", "Together these used 3.6 vCPU-hours."]}}